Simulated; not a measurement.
{"material": "amorphous Sm₀.₉Nb₀.₁O₁.₆ on GaN", "family": "amorphous insulators on GaN and silicon carbide", "design": {"channel": "GaN", "host": "Sm", "guest": "Nb", "share": 0.1, "nitrogen": 0}, "what": "one periodic stack of partly crystallised Sm₀.₉Nb₀.₁O₁.₆ and GaN(0001), with two interfaces", "formula": "Ga120Nb4Sm36H18N120O73", "method": "Quenched from the melt with the learned potential PET-MAD, and partly relaxed in r²SCAN (our DFT code) with the channel's inner planes held. The barriers use this stack's line-up, HSE06 edges for the channel, and dielectric-dependent PBE0 edges for the vibrating glass. The channel is two mirrored halves, whose backs are capped with hydrogen and face each other across a gap.", "check_against_measurements": {"summary": "Barriers for holes were compared with 18 photoemission values from three groups, mostly of simple oxides on GaN. A change of insulator within one group's values was 0.63 eV off, against 1.03 eV for predicting no change, but among the metal oxides alone it was hardly better than predicting no change. Barriers for electrons failed the same check (1.6 eV off, no better than no change), and oxynitrides, the interface's own dipole and the other properties are unchecked.", "properties": {"barrier for holes": {"bar": "missed, with an error in a change of 0.63 eV, where 0.5 was allowed and predicting no change gives 1.03", "least_change_taken_as_resolved": "0.65 eV"}}, "failed": {"barrier for electrons": "an error in a change of 1.63 eV, against a bar of 0.50 and 1.60 for predicting no change"}}, "known_limit": "Against 12 measured cases on GaN and SiC, ten of this method's conduction edges were within about 0.8 eV, as often high as low. MgO's was about 3 eV too low, and that of an oxide of Al and Ti 1.5 eV too high. So a change in the barrier for electrons between insulators was no better than predicting none. Where our DFT code holds a lanthanide's 4f shell in the core, it uses pslibrary's PAW files with an added f projector. That projector was set by agreement with VASP, so a repeat in VASP isn't wholly independent.", "caveats": ["The learned potential treated Sm as Y. DFT has Sm with its 4f shell in the core, so the edges leave out any 4f levels.", "By our own rule, a cell is partly crystallised if its cations' strongest Bragg peak is over half a perfect crystal's. Glassy ones have 0.15 to 0.4 of it, and some lie between.", "The hybrid's gaps of these glasses can miss those of real films by about 2 eV either way. Silica's is 9.9 eV against a measured 8.9 (Afanas'ev and Stesmans, 2000), and MgO's barriers on GaN are 2.3 eV for holes and 0.1 for electrons, against a measured 1.2 and 2.8 (Supardan and colleagues, 2019)."], "quench_ps": 13.8, "partly_crystallised": true, "strongest_bragg_peak_of_the_cations": 0.5, "barriers_ev": {"electrons": 1.887, "holes": 0.354}, "r2scan_gap_at_one_k_point_ev": 2.142, "largest_force_left_ev_angstrom": 0.215, "structure_from_learned_potential": {"lattice_angstrom": [[9.567, 5.524, 0.0], [-9.567, 5.524, 0.0], [0.0, 0.0, 45.53]], "sites_fractional": [["Ga", 0.0061, 0.4978, 0.6168], ["Ga", 0.1669, 0.8348, 0.6083], ["Ga", 0.9957, 0.9987, 0.6156], ["Ga", 0.1718, 0.335, 0.6168], ["Ga", 0.3358, 0.6723, 0.6167], ["Ga", 0.3352, 0.1696, 0.6166], ["Ga", 0.5043, 0.5053, 0.6169], ["Ga", 0.6699, 0.8341, 0.6174], ["Ga", 0.5052, 0.9996, 0.6171], ["Ga", 0.6749, 0.3344, 0.617], ["Ga", 0.8348, 0.6687, 0.6161], ["Ga", 0.8415, 0.169, 0.6158], ["N", 0.167, 0.6672, 0.6016], ["N", 0.3371, 0.0019, 0.6027], ["N", 0.1672, 0.1665, 0.6023], ["N", 0.3358, 0.5036, 0.6028], ["N", 0.5041, 0.8343, 0.6022], ["N", 0.5057, 0.3359, 0.6032], ["N", 0.6701, 0.6691, 0.6019], ["N", 0.8309, 0.9999, 0.6015], ["N", 0.6713, 0.167, 0.6026], ["N", 0.8401, 0.5028, 0.603], ["N", 0.0002, 0.8333, 0.601], ["N", 0.0061, 0.3346, 0.6015], ["Ga", 0.1665, 0.6646, 0.5583], ["Ga", 0.336, 0.0023, 0.5586], ["Ga", 0.1666, 0.167, 0.5595], ["Ga", 0.3337, 0.5002, 0.5597], ["Ga", 0.5011, 0.8334, 0.5596], ["Ga", 0.5013, 0.3344, 0.5599], ["Ga", 0.6666, 0.6671, 0.5593], ["Ga", 0.8321, 0.9996, 0.5591], ["Ga", 0.6677, 0.1669, 0.5596], ["Ga", 0.8342, 0.5002, 0.5597], ["Ga", 0.9982, 0.8331, 0.558], ["Ga", 0.0008, 0.3331, 0.559], ["N", 0.0, 0.5, 0.5451], ["N", 0.1667, 0.8333, 0.5451], ["N", 0.0, 0.0, 0.5451], ["N", 0.1667, 0.3333, 0.5451], ["N", 0.3333, 0.6667, 0.5451], ["N", 0.3333, 0.1667, 0.5451], ["N", 0.5, 0.5, 0.5451], ["N", 0.6667, 0.8333, 0.5451], ["N", 0.5, 0.0, 0.5451], ["N", 0.6667, 0.3333, 0.5451], ["N", 0.8333, 0.6667, 0.5451], ["N", 0.8333, 0.1667, 0.5451], ["Ga", 0.0, 0.5, 0.5022], ["Ga", 0.1667, 0.8333, 0.5022], ["Ga", 0.0, 0.0, 0.5022], ["Ga", 0.1667, 0.3333, 0.5022], ["Ga", 0.3333, 0.6667, 0.5022], ["Ga", 0.3333, 0.1667, 0.5022], ["Ga", 0.5, 0.5, 0.5022], ["Ga", 0.6667, 0.8333, 0.5022], ["Ga", 0.5, 0.0, 0.5022], ["Ga", 0.6667, 0.3333, 0.5022], ["Ga", 0.8333, 0.6667, 0.5022], ["Ga", 0.8333, 0.1667, 0.5022], ["N", 0.1667, 0.6667, 0.4881], ["N", 0.3333, 1.0, 0.4881], ["N", 0.1667, 0.1667, 0.4881], ["N", 0.3333, 0.5, 0.4881], ["N", 0.5, 0.8333, 0.4881], ["N", 0.5, 0.3333, 0.4881], ["N", 0.6667, 0.6667, 0.4881], ["N", 0.8333, 1.0, 0.4881], ["N", 0.6667, 0.1667, 0.4881], ["N", 0.8333, 0.5, 0.4881], ["N", 0.0, 0.8333, 0.4881], ["N", 1.0, 0.3333, 0.4881], ["Ga", 0.1667, 0.6667, 0.4451], ["Ga", 0.3333, 1.0, 0.4451], ["Ga", 0.1667, 0.1667, 0.4451], ["Ga", 0.3333, 0.5, 0.4451], ["Ga", 0.5, 0.8333, 0.4451], ["Ga", 0.5, 0.3333, 0.4451], ["Ga", 0.6667, 0.6667, 0.4451], ["Ga", 0.8333, 1.0, 0.4451], ["Ga", 0.6667, 0.1667, 0.4451], ["Ga", 0.8333, 0.5, 0.4451], ["Ga", 0.0, 0.8333, 0.4451], ["Ga", 1.0, 0.3333, 0.4451], ["N", 0.0, 0.5, 0.4311], ["N", 0.1667, 0.8333, 0.4311], ["N", 0.0, 0.0, 0.4311], ["N", 0.1667, 0.3333, 0.4311], ["N", 0.3333, 0.6667, 0.4311], ["N", 0.3333, 0.1667, 0.4311], ["N", 0.5, 0.5, 0.4311], ["N", 0.6667, 0.8333, 0.4311], ["N", 0.5, 0.0, 0.4311], ["N", 0.6667, 0.3333, 0.4311], ["N", 0.8333, 0.6667, 0.4311], ["N", 0.8333, 0.1667, 0.4311], ["Ga", 0.0, 0.5, 0.3881], ["Ga", 0.1667, 0.8333, 0.3881], ["Ga", 0.0, 0.0, 0.3881], ["Ga", 0.1667, 0.3333, 0.3881], ["Ga", 0.3333, 0.6667, 0.3881], ["Ga", 0.3333, 0.1667, 0.3881], ["Ga", 0.5, 0.5, 0.3881], ["Ga", 0.6667, 0.8333, 0.3881], ["Ga", 0.5, 0.0, 0.3881], ["Ga", 0.6667, 0.3333, 0.3881], ["Ga", 0.8333, 0.6667, 0.3881], ["Ga", 0.8333, 0.1667, 0.3881], ["N", 0.1667, 0.6667, 0.374], ["N", 0.3333, 1.0, 0.374], ["N", 0.1667, 0.1667, 0.374], ["N", 0.3333, 0.5, 0.374], ["N", 0.5, 0.8333, 0.374], ["N", 0.5, 0.3333, 0.374], ["N", 0.6667, 0.6667, 0.374], ["N", 0.8333, 1.0, 0.374], ["N", 0.6667, 0.1667, 0.374], ["N", 0.8333, 0.5, 0.374], ["N", 0.0, 0.8333, 0.374], ["N", 1.0, 0.3333, 0.374], ["H", 0.3333, 1.0, 0.3516], ["H", 0.1667, 0.1667, 0.3516], ["H", 0.3333, 0.5, 0.3516], ["H", 0.5, 0.8333, 0.3516], ["H", 0.6667, 0.6667, 0.3516], ["H", 0.6667, 0.1667, 0.3516], ["H", 0.8333, 0.5, 0.3516], ["H", 0.0, 0.8333, 0.3516], ["H", 1.0, 0.3333, 0.3516], ["Ga", 0.009, 0.5062, 0.997], ["Ga", 0.1729, 0.8436, 0.9974], ["Ga", 0.9998, 0.0034, 0.0016], ["Ga", 0.1683, 0.3365, 0.9966], ["Ga", 0.3377, 0.6741, 0.9995], ["Ga", 0.3319, 0.1689, 0.0013], ["Ga", 0.5096, 0.5059, 0.9979], ["Ga", 0.6687, 0.8362, 0.0028], ["Ga", 0.5015, 0.0051, 0.0029], ["Ga", 0.6698, 0.3338, 0.0088], ["Ga", 0.8391, 0.6714, 0.0003], ["Ga", 0.8369, 0.1719, 0.9963], ["N", 0.1697, 0.6738, 0.013], ["N", 0.3351, 0.0053, 0.0152], ["N", 0.1681, 0.173, 0.014], ["N", 0.3383, 0.5033, 0.0118], ["N", 0.5012, 0.8382, 0.0152], ["N", 0.5021, 0.3359, 0.0141], ["N", 0.6711, 0.668, 0.0149], ["N", 0.8345, 0.0076, 0.0146], ["N", 0.6719, 0.1687, 0.0153], ["N", 0.8392, 0.5021, 0.0134], ["N", 0.0051, 0.8371, 0.0141], ["N", 0.0044, 0.3384, 0.0124], ["Ga", 0.1672, 0.6679, 0.056], ["Ga", 0.3323, 0.9996, 0.0574], ["Ga", 0.1662, 0.1683, 0.0569], ["Ga", 0.3334, 0.5, 0.0557], ["Ga", 0.4995, 0.833, 0.0576], ["Ga", 0.4982, 0.3338, 0.0578], ["Ga", 0.667, 0.6662, 0.0572], ["Ga", 0.8337, 0.0018, 0.057], ["Ga", 0.6683, 0.165, 0.0582], ["Ga", 0.8371, 0.5027, 0.0575], ["Ga", 0.0017, 0.8342, 0.0568], ["Ga", 0.0008, 0.3339, 0.0556], ["N", 0.0, 0.5, 0.0711], ["N", 0.1667, 0.8333, 0.0711], ["N", 0.0, 0.0, 0.0711], ["N", 0.1667, 0.3333, 0.0711], ["N", 0.3333, 0.6667, 0.0711], ["N", 0.3333, 0.1667, 0.0711], ["N", 0.5, 0.5, 0.0711], ["N", 0.6667, 0.8333, 0.0711], ["N", 0.5, 0.0, 0.0711], ["N", 0.6667, 0.3333, 0.0711], ["N", 0.8333, 0.6667, 0.0711], ["N", 0.8333, 0.1667, 0.0711], ["Ga", 0.0, 0.5, 0.1141], ["Ga", 0.1667, 0.8333, 0.1141], ["Ga", 0.0, 0.0, 0.1141], ["Ga", 0.1667, 0.3333, 0.1141], ["Ga", 0.3333, 0.6667, 0.1141], ["Ga", 0.3333, 0.1667, 0.1141], ["Ga", 0.5, 0.5, 0.1141], ["Ga", 0.6667, 0.8333, 0.1141], ["Ga", 0.5, 0.0, 0.1141], ["Ga", 0.6667, 0.3333, 0.1141], ["Ga", 0.8333, 0.6667, 0.1141], ["Ga", 0.8333, 0.1667, 0.1141], ["N", 0.1667, 0.6667, 0.1281], ["N", 0.3333, 1.0, 0.1281], ["N", 0.1667, 0.1667, 0.1281], ["N", 0.3333, 0.5, 0.1281], ["N", 0.5, 0.8333, 0.1281], ["N", 0.5, 0.3333, 0.1281], ["N", 0.6667, 0.6667, 0.1281], ["N", 0.8333, 1.0, 0.1281], ["N", 0.6667, 0.1667, 0.1281], ["N", 0.8333, 0.5, 0.1281], ["N", 0.0, 0.8333, 0.1281], ["N", 1.0, 0.3333, 0.1281], ["Ga", 0.1667, 0.6667, 0.1711], ["Ga", 0.3333, 1.0, 0.1711], ["Ga", 0.1667, 0.1667, 0.1711], ["Ga", 0.3333, 0.5, 0.1711], ["Ga", 0.5, 0.8333, 0.1711], ["Ga", 0.5, 0.3333, 0.1711], ["Ga", 0.6667, 0.6667, 0.1711], ["Ga", 0.8333, 1.0, 0.1711], ["Ga", 0.6667, 0.1667, 0.1711], ["Ga", 0.8333, 0.5, 0.1711], ["Ga", 0.0, 0.8333, 0.1711], ["Ga", 1.0, 0.3333, 0.1711], ["N", 0.0, 0.5, 0.1852], ["N", 0.1667, 0.8333, 0.1852], ["N", 0.0, 0.0, 0.1852], ["N", 0.1667, 0.3333, 0.1852], ["N", 0.3333, 0.6667, 0.1852], ["N", 0.3333, 0.1667, 0.1852], ["N", 0.5, 0.5, 0.1852], ["N", 0.6667, 0.8333, 0.1852], ["N", 0.5, 0.0, 0.1852], ["N", 0.6667, 0.3333, 0.1852], ["N", 0.8333, 0.6667, 0.1852], ["N", 0.8333, 0.1667, 0.1852], ["Ga", 0.0, 0.5, 0.2282], ["Ga", 0.1667, 0.8333, 0.2282], ["Ga", 0.0, 0.0, 0.2282], ["Ga", 0.1667, 0.3333, 0.2282], ["Ga", 0.3333, 0.6667, 0.2282], ["Ga", 0.3333, 0.1667, 0.2282], ["Ga", 0.5, 0.5, 0.2282], ["Ga", 0.6667, 0.8333, 0.2282], ["Ga", 0.5, 0.0, 0.2282], ["Ga", 0.6667, 0.3333, 0.2282], ["Ga", 0.8333, 0.6667, 0.2282], ["Ga", 0.8333, 0.1667, 0.2282], ["N", 0.1667, 0.6667, 0.2422], ["N", 0.3333, 1.0, 0.2422], ["N", 0.1667, 0.1667, 0.2422], ["N", 0.3333, 0.5, 0.2422], ["N", 0.5, 0.8333, 0.2422], ["N", 0.5, 0.3333, 0.2422], ["N", 0.6667, 0.6667, 0.2422], ["N", 0.8333, 1.0, 0.2422], ["N", 0.6667, 0.1667, 0.2422], ["N", 0.8333, 0.5, 0.2422], ["N", 0.0, 0.8333, 0.2422], ["N", 1.0, 0.3333, 0.2422], ["H", 0.3333, 1.0, 0.2646], ["H", 0.1667, 0.1667, 0.2646], ["H", 0.3333, 0.5, 0.2646], ["H", 0.5, 0.8333, 0.2646], ["H", 0.6667, 0.6667, 0.2646], ["H", 0.6667, 0.1667, 0.2646], ["H", 0.8333, 0.5, 0.2646], ["H", 0.0, 0.8333, 0.2646], ["H", 1.0, 0.3333, 0.2646], ["O", 0.365, 0.734, 0.7139], ["O", 0.9653, 0.8904, 0.781], ["Sm", 0.9252, 0.7133, 0.8781], ["Sm", 0.1316, 0.08, 0.6813], ["O", 0.5119, 0.0384, 0.9626], ["Sm", 0.179, 0.6271, 0.8557], ["O", 0.1692, 0.3353, 0.9551], ["O", 0.1737, 0.4542, 0.829], ["O", 0.1505, 0.8921, 0.8261], ["O", 0.5819, 0.7082, 0.7711], ["O", 0.0208, 0.482, 0.6572], ["Sm", 0.5191, 0.8397, 0.7471], ["O", 0.5082, 0.1351, 0.8511], ["O", 0.9645, 0.9693, 0.654], ["O", 0.0163, 0.1822, 0.7086], ["O", 0.3501, 0.1087, 0.7899], ["O", 0.1712, 0.3375, 0.6581], ["O", 0.7114, 0.041, 0.7289], ["O", 0.2958, 0.1055, 0.9018], ["Sm", 0.9636, 0.2535, 0.808], ["O", 0.3294, 0.2579, 0.8398], ["O", 0.3971, 0.9391, 0.9108], ["O", 0.1517, 0.8966, 0.6875], ["O", 0.6866, 0.8996, 0.846], ["O", 0.9878, 0.9973, 0.9618], ["Sm", 0.8788, 0.5264, 0.6839], ["O", 0.0391, 0.2088, 0.9008], ["Sm", 0.733, 0.2302, 0.7594], ["Sm", 0.5178, 0.3402, 0.6795], ["Sm", 0.1335, 0.1208, 0.9296], ["O", 0.359, 0.824, 0.8384], ["O", 0.6011, 0.3305, 0.7607], ["O", 0.6603, 0.8273, 0.9633], ["Sm", 0.5524, 0.8883, 0.9331], ["Sm", 0.5958, 0.5302, 0.7471], ["O", 0.3133, 0.6851, 0.7754], ["O", 0.5391, 0.6297, 0.8313], ["O", 0.0208, 0.641, 0.7184], ["Sm", 0.1562, 0.0875, 0.8086], ["Sm", 0.3045, 0.8783, 0.7918], ["O", 0.3895, 0.4272, 0.8933], ["O", 0.8334, 0.6711, 0.6568], ["Sm", 0.2147, 0.308, 0.7409], ["Sm", 0.8811, 0.0326, 0.8722], ["O", 0.3224, 0.6948, 0.6558], ["Sm", 0.9035, 0.0311, 0.7479], ["Nb", 0.953, 0.722, 0.8061], ["O", 0.4083, 0.3669, 0.7169], ["O", 0.9646, 0.3674, 0.7669], ["Sm", 0.8229, 0.829, 0.9363], ["Sm", 0.3794, 0.5607, 0.8008], ["Sm", 0.5265, 0.3065, 0.8079], ["Sm", 0.9763, 0.3477, 0.9264], ["Sm", 0.3632, 0.5155, 0.9339], ["Sm", 0.7996, 0.3772, 0.8534], ["Sm", 0.3771, 0.5785, 0.6856], ["Sm", 0.3938, 0.1463, 0.7424], ["Sm", 0.3034, 0.9593, 0.866], ["O", 0.6733, 0.8185, 0.6583], ["Sm", 0.6224, 0.0437, 0.8269], ["O", 0.8402, 0.6604, 0.9602], ["Sm", 0.5855, 0.705, 0.8756], ["O", 0.7233, 0.6423, 0.9027], ["O", 0.5259, 0.4941, 0.9578], ["O", 0.7177, 0.9057, 0.9053], ["O", 0.5317, 0.9972, 0.7812], ["O", 0.9812, 0.9199, 0.8998], ["O", 0.7082, 0.5475, 0.7046], ["O", 0.5303, 0.166, 0.7071], ["O", 0.8311, 0.1994, 0.9574], ["O", 0.5856, 0.6888, 0.7113], ["O", 0.5076, 0.9967, 0.6571], ["Nb", 0.0189, 0.3252, 0.6833], ["O", 0.2084, 0.876, 0.9576], ["O", 0.0776, 0.7177, 0.7775], ["O", 0.2973, 0.9163, 0.7412], ["O", 0.3322, 0.177, 0.6567], ["O", 0.7791, 0.6175, 0.7892], ["O", 0.0311, 0.5266, 0.9567], ["O", 0.878, 0.8604, 0.7134], ["O", 0.0449, 0.1479, 0.8391], ["O", 0.8706, 0.333, 0.7052], ["O", 0.8721, 0.1878, 0.6566], ["O", 0.8752, 0.7898, 0.8385], ["Sm", 0.196, 0.3346, 0.8658], ["O", 0.1385, 0.7568, 0.8868], ["Sm", 0.1204, 0.5701, 0.7474], ["Sm", 0.7284, 0.8083, 0.8072], ["O", 0.1727, 0.0906, 0.7322], ["O", 0.3215, 0.163, 0.9603], ["O", 0.6414, 0.4281, 0.8482], ["O", 0.1749, 0.4534, 0.7123], ["O", 0.5601, 0.2571, 0.9213], ["Sm", 0.6835, 0.1326, 0.6851], ["Nb", 0.7418, 0.7386, 0.6856], ["Nb", 0.4098, 0.0878, 0.9353], ["O", 0.8557, 0.4663, 0.8997], ["O", 0.395, 0.404, 0.7755], ["O", 0.832, 0.1972, 0.8535], ["O", 0.509, 0.5167, 0.6572], ["O", 0.1577, 0.5014, 0.8956], ["O", 0.7979, 0.0404, 0.7901], ["Sm", 0.7122, 0.4846, 0.9326], ["O", 0.9685, 0.5952, 0.8371], ["Sm", 0.1952, 0.7094, 0.9305], ["O", 0.7278, 0.2674, 0.8075], ["Sm", 0.4729, 0.2994, 0.877], ["Sm", 0.3257, 0.866, 0.6861], ["Sm", 0.0721, 0.8461, 0.7341], ["O", 0.695, 0.3351, 0.6576], ["O", 0.3527, 0.692, 0.9591], ["O", 0.4355, 0.7038, 0.905], ["O", 0.0804, 0.1925, 0.7773]]}, "structure_after_r2scan": {"lattice_angstrom": [[9.567, 5.524, 0.0], [-9.567, 5.524, 0.0], [0.0, 0.0, 45.53]], "sites_fractional": [["Ga", 0.0043, 0.495, 0.6156], ["Ga", 0.1643, 0.8314, 0.6087], ["Ga", 0.991, 0.9967, 0.6144], ["Ga", 0.1682, 0.3323, 0.6164], ["Ga", 0.3329, 0.6748, 0.615], ["Ga", 0.3286, 0.162, 0.6156], ["Ga", 0.5014, 0.5035, 0.6164], ["Ga", 0.6657, 0.8321, 0.6171], ["Ga", 0.5017, 0.9976, 0.6149], ["Ga", 0.6716, 0.3308, 0.6166], ["Ga", 0.8303, 0.6681, 0.6151], ["Ga", 0.8373, 0.1661, 0.614], ["N", 0.1622, 0.6643, 0.6003], ["N", 0.3329, 0.9979, 0.6012], ["N", 0.1638, 0.1645, 0.6017], ["N", 0.3328, 0.503, 0.6027], ["N", 0.5024, 0.8332, 0.6009], ["N", 0.5009, 0.3319, 0.6034], ["N", 0.6657, 0.6674, 0.6012], ["N", 0.8261, 0.9965, 0.6004], ["N", 0.6691, 0.1663, 0.6014], ["N", 0.8371, 0.5011, 0.603], ["N", 0.9982, 0.8316, 0.6008], ["N", 0.0038, 0.3321, 0.6006], ["Ga", 0.166, 0.6648, 0.5579], ["Ga", 0.335, 0.0013, 0.5582], ["Ga", 0.1662, 0.167, 0.5592], ["Ga", 0.3332, 0.5002, 0.5598], ["Ga", 0.5014, 0.8334, 0.559], ["Ga", 0.5007, 0.3338, 0.56], ["Ga", 0.666, 0.6672, 0.5591], ["Ga", 0.8312, 0.9991, 0.5586], ["Ga", 0.6674, 0.167, 0.5591], ["Ga", 0.8339, 0.5, 0.5598], ["Ga", 0.9983, 0.833, 0.5581], ["Ga", 0.0008, 0.333, 0.5587], ["N", 0.0, 0.5, 0.5451], ["N", 0.1667, 0.8333, 0.5451], ["N", 0.0, 0.0, 0.5451], ["N", 0.1667, 0.3333, 0.5451], ["N", 0.3333, 0.6667, 0.5451], ["N", 0.3333, 0.1667, 0.5451], ["N", 0.5, 0.5, 0.5451], ["N", 0.6667, 0.8333, 0.5451], ["N", 0.5, 0.0, 0.5451], ["N", 0.6667, 0.3333, 0.5451], ["N", 0.8333, 0.6667, 0.5451], ["N", 0.8333, 0.1667, 0.5451], ["Ga", 0.0, 0.5, 0.5022], ["Ga", 0.1667, 0.8333, 0.5022], ["Ga", 0.0, 0.0, 0.5022], ["Ga", 0.1667, 0.3333, 0.5022], ["Ga", 0.3333, 0.6667, 0.5022], ["Ga", 0.3333, 0.1667, 0.5022], ["Ga", 0.5, 0.5, 0.5022], ["Ga", 0.6667, 0.8333, 0.5022], ["Ga", 0.5, 0.0, 0.5022], ["Ga", 0.6667, 0.3333, 0.5022], ["Ga", 0.8333, 0.6667, 0.5022], ["Ga", 0.8333, 0.1667, 0.5022], ["N", 0.1667, 0.6667, 0.4881], ["N", 0.3333, 1.0, 0.4881], ["N", 0.1667, 0.1667, 0.4881], ["N", 0.3333, 0.5, 0.4881], ["N", 0.5, 0.8333, 0.4881], ["N", 0.5, 0.3333, 0.4881], ["N", 0.6667, 0.6667, 0.4881], ["N", 0.8333, 1.0, 0.4881], ["N", 0.6667, 0.1667, 0.4881], ["N", 0.8333, 0.5, 0.4881], ["N", 0.0, 0.8333, 0.4881], ["N", 1.0, 0.3333, 0.4881], ["Ga", 0.1667, 0.6667, 0.4451], ["Ga", 0.3333, 1.0, 0.4451], ["Ga", 0.1667, 0.1667, 0.4451], ["Ga", 0.3333, 0.5, 0.4451], ["Ga", 0.5, 0.8333, 0.4451], ["Ga", 0.5, 0.3333, 0.4451], ["Ga", 0.6667, 0.6667, 0.4451], ["Ga", 0.8333, 1.0, 0.4451], ["Ga", 0.6667, 0.1667, 0.4451], ["Ga", 0.8333, 0.5, 0.4451], ["Ga", 0.0, 0.8333, 0.4451], ["Ga", 1.0, 0.3333, 0.4451], ["N", 0.0, 0.5, 0.4311], ["N", 0.1667, 0.8333, 0.4311], ["N", 0.0, 0.0, 0.4311], ["N", 0.1667, 0.3333, 0.4311], ["N", 0.3333, 0.6667, 0.4311], ["N", 0.3333, 0.1667, 0.4311], ["N", 0.5, 0.5, 0.4311], ["N", 0.6667, 0.8333, 0.4311], ["N", 0.5, 0.0, 0.4311], ["N", 0.6667, 0.3333, 0.4311], ["N", 0.8333, 0.6667, 0.4311], ["N", 0.8333, 0.1667, 0.4311], ["Ga", 0.0, 0.5, 0.3881], ["Ga", 0.1667, 0.8333, 0.3881], ["Ga", 0.0, 0.0, 0.3881], ["Ga", 0.1667, 0.3333, 0.3881], ["Ga", 0.3333, 0.6667, 0.3881], ["Ga", 0.3333, 0.1667, 0.3881], ["Ga", 0.5, 0.5, 0.3881], ["Ga", 0.6667, 0.8333, 0.3881], ["Ga", 0.5, 0.0, 0.3881], ["Ga", 0.6667, 0.3333, 0.3881], ["Ga", 0.8333, 0.6667, 0.3881], ["Ga", 0.8333, 0.1667, 0.3881], ["N", 0.1667, 0.6667, 0.374], ["N", 0.3333, 1.0, 0.374], ["N", 0.1667, 0.1667, 0.374], ["N", 0.3333, 0.5, 0.374], ["N", 0.5, 0.8333, 0.374], ["N", 0.5, 0.3333, 0.374], ["N", 0.6667, 0.6667, 0.374], ["N", 0.8333, 1.0, 0.374], ["N", 0.6667, 0.1667, 0.374], ["N", 0.8333, 0.5, 0.374], ["N", 0.0, 0.8333, 0.374], ["N", 1.0, 0.3333, 0.374], ["H", 0.3333, 1.0, 0.3516], ["H", 0.1667, 0.1667, 0.3516], ["H", 0.3333, 0.5, 0.3516], ["H", 0.5, 0.8333, 0.3516], ["H", 0.6667, 0.6667, 0.3516], ["H", 0.6667, 0.1667, 0.3516], ["H", 0.8333, 0.5, 0.3516], ["H", 0.0, 0.8333, 0.3516], ["H", 1.0, 0.3333, 0.3516], ["Ga", 0.0013, 0.4988, 0.9988], ["Ga", 0.1717, 0.8451, 0.9987], ["Ga", 0.9954, 0.9992, 0.0035], ["Ga", 0.1662, 0.3324, 0.9977], ["Ga", 0.3362, 0.6729, 0.999], ["Ga", 0.3314, 0.1675, 0.0027], ["Ga", 0.5123, 0.5038, 0.998], ["Ga", 0.665, 0.8324, 0.0023], ["Ga", 0.5003, 0.0006, 0.0039], ["Ga", 0.6648, 0.3293, 0.0106], ["Ga", 0.8422, 0.6706, 0.0028], ["Ga", 0.8326, 0.1653, 0.9971], ["N", 0.1663, 0.6709, 0.0126], ["N", 0.3353, 0.0039, 0.0161], ["N", 0.1654, 0.1692, 0.0148], ["N", 0.3384, 0.5023, 0.0115], ["N", 0.4983, 0.8333, 0.0157], ["N", 0.4996, 0.3342, 0.0155], ["N", 0.6726, 0.6674, 0.0152], ["N", 0.829, 0.0021, 0.0154], ["N", 0.6699, 0.1657, 0.0159], ["N", 0.8345, 0.4969, 0.0151], ["N", 0.0064, 0.8372, 0.0159], ["N", 0.0012, 0.3331, 0.0131], ["Ga", 0.167, 0.6679, 0.0558], ["Ga", 0.3324, 0.9996, 0.0578], ["Ga", 0.166, 0.1678, 0.0572], ["Ga", 0.3336, 0.5002, 0.0553], ["Ga", 0.4992, 0.8321, 0.0577], ["Ga", 0.4975, 0.334, 0.0584], ["Ga", 0.6669, 0.6664, 0.0573], ["Ga", 0.8323, 0.0007, 0.0573], ["Ga", 0.668, 0.1642, 0.0585], ["Ga", 0.8363, 0.5019, 0.0582], ["Ga", 0.002, 0.8344, 0.0577], ["Ga", 0.0002, 0.3327, 0.0559], ["N", 0.0, 0.5, 0.0711], ["N", 0.1667, 0.8333, 0.0711], ["N", 0.0, 0.0, 0.0711], ["N", 0.1667, 0.3333, 0.0711], ["N", 0.3333, 0.6667, 0.0711], ["N", 0.3333, 0.1667, 0.0711], ["N", 0.5, 0.5, 0.0711], ["N", 0.6667, 0.8333, 0.0711], ["N", 0.5, 0.0, 0.0711], ["N", 0.6667, 0.3333, 0.0711], ["N", 0.8333, 0.6667, 0.0711], ["N", 0.8333, 0.1667, 0.0711], ["Ga", 0.0, 0.5, 0.1141], ["Ga", 0.1667, 0.8333, 0.1141], ["Ga", 0.0, 0.0, 0.1141], ["Ga", 0.1667, 0.3333, 0.1141], ["Ga", 0.3333, 0.6667, 0.1141], ["Ga", 0.3333, 0.1667, 0.1141], ["Ga", 0.5, 0.5, 0.1141], ["Ga", 0.6667, 0.8333, 0.1141], ["Ga", 0.5, 0.0, 0.1141], ["Ga", 0.6667, 0.3333, 0.1141], ["Ga", 0.8333, 0.6667, 0.1141], ["Ga", 0.8333, 0.1667, 0.1141], ["N", 0.1667, 0.6667, 0.1281], ["N", 0.3333, 1.0, 0.1281], ["N", 0.1667, 0.1667, 0.1281], ["N", 0.3333, 0.5, 0.1281], ["N", 0.5, 0.8333, 0.1281], ["N", 0.5, 0.3333, 0.1281], ["N", 0.6667, 0.6667, 0.1281], ["N", 0.8333, 1.0, 0.1281], ["N", 0.6667, 0.1667, 0.1281], ["N", 0.8333, 0.5, 0.1281], ["N", 0.0, 0.8333, 0.1281], ["N", 1.0, 0.3333, 0.1281], ["Ga", 0.1667, 0.6667, 0.1711], ["Ga", 0.3333, 1.0, 0.1711], ["Ga", 0.1667, 0.1667, 0.1711], ["Ga", 0.3333, 0.5, 0.1711], ["Ga", 0.5, 0.8333, 0.1711], ["Ga", 0.5, 0.3333, 0.1711], ["Ga", 0.6667, 0.6667, 0.1711], ["Ga", 0.8333, 1.0, 0.1711], ["Ga", 0.6667, 0.1667, 0.1711], ["Ga", 0.8333, 0.5, 0.1711], ["Ga", 0.0, 0.8333, 0.1711], ["Ga", 1.0, 0.3333, 0.1711], ["N", 0.0, 0.5, 0.1852], ["N", 0.1667, 0.8333, 0.1852], ["N", 0.0, 0.0, 0.1852], ["N", 0.1667, 0.3333, 0.1852], ["N", 0.3333, 0.6667, 0.1852], ["N", 0.3333, 0.1667, 0.1852], ["N", 0.5, 0.5, 0.1852], ["N", 0.6667, 0.8333, 0.1852], ["N", 0.5, 0.0, 0.1852], ["N", 0.6667, 0.3333, 0.1852], ["N", 0.8333, 0.6667, 0.1852], ["N", 0.8333, 0.1667, 0.1852], ["Ga", 0.0, 0.5, 0.2282], ["Ga", 0.1667, 0.8333, 0.2282], ["Ga", 0.0, 0.0, 0.2282], ["Ga", 0.1667, 0.3333, 0.2282], ["Ga", 0.3333, 0.6667, 0.2282], ["Ga", 0.3333, 0.1667, 0.2282], ["Ga", 0.5, 0.5, 0.2282], ["Ga", 0.6667, 0.8333, 0.2282], ["Ga", 0.5, 0.0, 0.2282], ["Ga", 0.6667, 0.3333, 0.2282], ["Ga", 0.8333, 0.6667, 0.2282], ["Ga", 0.8333, 0.1667, 0.2282], ["N", 0.1667, 0.6667, 0.2422], ["N", 0.3333, 1.0, 0.2422], ["N", 0.1667, 0.1667, 0.2422], ["N", 0.3333, 0.5, 0.2422], ["N", 0.5, 0.8333, 0.2422], ["N", 0.5, 0.3333, 0.2422], ["N", 0.6667, 0.6667, 0.2422], ["N", 0.8333, 1.0, 0.2422], ["N", 0.6667, 0.1667, 0.2422], ["N", 0.8333, 0.5, 0.2422], ["N", 0.0, 0.8333, 0.2422], ["N", 1.0, 0.3333, 0.2422], ["H", 0.3333, 1.0, 0.2646], ["H", 0.1667, 0.1667, 0.2646], ["H", 0.3333, 0.5, 0.2646], ["H", 0.5, 0.8333, 0.2646], ["H", 0.6667, 0.6667, 0.2646], ["H", 0.6667, 0.1667, 0.2646], ["H", 0.8333, 0.5, 0.2646], ["H", 0.0, 0.8333, 0.2646], ["H", 1.0, 0.3333, 0.2646], ["O", 0.3284, 0.716, 0.7126], ["O", 0.9385, 0.8737, 0.7812], ["Sm", 0.9292, 0.687, 0.8783], ["Sm", 0.1102, 0.0578, 0.6811], ["O", 0.5053, 0.0192, 0.9642], ["Sm", 0.2772, 0.6482, 0.8658], ["O", 0.1627, 0.3238, 0.9569], ["O", 0.1652, 0.4474, 0.8343], ["O", 0.1143, 0.8633, 0.8274], ["O", 0.5504, 0.6725, 0.7709], ["O", 0.0216, 0.4768, 0.6557], ["Sm", 0.497, 0.8141, 0.7454], ["O", 0.5358, 0.1553, 0.8566], ["O", 0.9439, 0.9632, 0.6519], ["O", 0.0013, 0.1698, 0.7064], ["O", 0.3498, 0.087, 0.7951], ["O", 0.1702, 0.3315, 0.6572], ["O", 0.6963, 0.0178, 0.7277], ["O", 0.3026, 0.1121, 0.9055], ["Sm", 0.9553, 0.2525, 0.8103], ["O", 0.3243, 0.2179, 0.8462], ["O", 0.3868, 0.9332, 0.9111], ["O", 0.1105, 0.8549, 0.6863], ["O", 0.6725, 0.8777, 0.8463], ["O", 0.9677, 0.9794, 0.9646], ["Sm", 0.874, 0.5295, 0.6807], ["O", 0.0387, 0.1875, 0.9006], ["Sm", 0.72, 0.2039, 0.7598], ["Sm", 0.5012, 0.3189, 0.6783], ["Sm", 0.1269, 0.1026, 0.9332], ["O", 0.3745, 0.8542, 0.8394], ["O", 0.595, 0.3118, 0.7611], ["O", 0.6379, 0.8048, 0.9634], ["Sm", 0.5587, 0.8909, 0.9297], ["Sm", 0.5913, 0.5101, 0.7475], ["O", 0.2925, 0.6628, 0.7748], ["O", 0.4834, 0.6162, 0.8336], ["O", 0.9568, 0.6043, 0.7236], ["Sm", 0.1421, 0.0683, 0.806], ["Sm", 0.2844, 0.8521, 0.7934], ["O", 0.4027, 0.443, 0.8922], ["O", 0.8131, 0.6682, 0.655], ["Sm", 0.199, 0.2973, 0.7398], ["Sm", 0.8803, 0.9998, 0.8706], ["O", 0.3123, 0.7077, 0.653], ["Sm", 0.8908, 0.0197, 0.7479], ["Nb", 0.9306, 0.6947, 0.8084], ["O", 0.3954, 0.334, 0.7184], ["O", 0.9597, 0.3469, 0.7648], ["Sm", 0.8118, 0.7982, 0.9385], ["Sm", 0.3439, 0.5212, 0.7989], ["Sm", 0.5246, 0.3018, 0.8112], ["Sm", 0.9701, 0.3216, 0.9259], ["Sm", 0.362, 0.5148, 0.9353], ["Sm", 0.7846, 0.3507, 0.8564], ["Sm", 0.3536, 0.5719, 0.6808], ["Sm", 0.38, 0.1318, 0.7453], ["Sm", 0.2924, 0.9744, 0.8655], ["O", 0.6484, 0.8086, 0.6577], ["Sm", 0.6079, 0.025, 0.8284], ["O", 0.8734, 0.6624, 0.9639], ["Sm", 0.6019, 0.6661, 0.8746], ["O", 0.7301, 0.6002, 0.9075], ["O", 0.541, 0.4923, 0.9589], ["O", 0.72, 0.8748, 0.9046], ["O", 0.5181, 0.9804, 0.7793], ["O", 0.9893, 0.8969, 0.9021], ["O", 0.6839, 0.5322, 0.7014], ["O", 0.4968, 0.1226, 0.7059], ["O", 0.8148, 0.1712, 0.958], ["O", 0.5547, 0.6689, 0.7102], ["O", 0.5011, 0.9973, 0.654], ["Nb", 0.0076, 0.3154, 0.6815], ["O", 0.2073, 0.8871, 0.9589], ["O", 0.05, 0.6946, 0.7788], ["O", 0.2657, 0.8932, 0.7419], ["O", 0.3124, 0.1443, 0.6554], ["O", 0.7522, 0.5974, 0.7908], ["O", 0.9895, 0.4957, 0.9586], ["O", 0.8472, 0.838, 0.7119], ["O", 0.0431, 0.1366, 0.8378], ["O", 0.8625, 0.323, 0.7029], ["O", 0.8678, 0.1811, 0.654], ["O", 0.8431, 0.765, 0.842], ["Sm", 0.1998, 0.3124, 0.8665], ["O", 0.1528, 0.7421, 0.8851], ["Sm", 0.1007, 0.5556, 0.745], ["Sm", 0.7099, 0.7927, 0.8057], ["O", 0.1446, 0.0701, 0.7344], ["O", 0.3278, 0.1677, 0.9625], ["O", 0.6422, 0.4471, 0.8514], ["O", 0.159, 0.4405, 0.7094], ["O", 0.5672, 0.2378, 0.9271], ["Sm", 0.6764, 0.1106, 0.6841], ["Nb", 0.7098, 0.7171, 0.6847], ["Nb", 0.4018, 0.0716, 0.9385], ["O", 0.8725, 0.4512, 0.9017], ["O", 0.3813, 0.3607, 0.7776], ["O", 0.8261, 0.1737, 0.8568], ["O", 0.5028, 0.5097, 0.6565], ["O", 0.1735, 0.501, 0.9064], ["O", 0.7832, 0.0309, 0.7903], ["Sm", 0.7486, 0.4607, 0.9406], ["O", 0.937, 0.5684, 0.8351], ["Sm", 0.1616, 0.6912, 0.9334], ["O", 0.7281, 0.2584, 0.8088], ["Sm", 0.496, 0.3101, 0.8854], ["Sm", 0.319, 0.8811, 0.6869], ["Sm", 0.0364, 0.8218, 0.7366], ["O", 0.6897, 0.3258, 0.6568], ["O", 0.3392, 0.6898, 0.9584], ["O", 0.4441, 0.7025, 0.9003], ["O", 0.0704, 0.1883, 0.7781]]}, "definitions": "The barrier for holes is the channel's valence edge less the insulator's, and that for electrons is the insulator's conduction edge less the channel's. By our own rule, the glass's valence edge passes over one filled level for every 20 anions, which in oxides usually puts it 0.2 to 0.7 eV under the highest, and with nitrogen can put it further. Its conduction edge passes over up to as many empty levels that are spread over fewer than ten atoms.", "run_times": ["r²SCAN and HSE06 on the channel's crystal in our DFT code (4 atoms): 11 s on 16 vCPUs (Intel Xeon).", "melt, quench and vibrations of the glass with PET-MAD, 6 runs (99 atoms): 1,096 to 3,102 s each on 4 vCPUs (AMD EPYC, Intel Xeon).", "r²SCAN relaxation of the glass in our DFT code, 6 runs (99 atoms): 190 to 900 s each on 16 vCPUs (AMD EPYC, Intel Xeon).", "levels of the glass in our DFT code, once with HSE06 and twice with dielectric-dependent PBE0, 6 runs (99 atoms): 248 to 520 s each on 16 vCPUs (AMD EPYC, Intel Xeon).", "melt and quench of the insulator on the channel with PET-MAD, 10 runs (281 atoms): 1,235 to 3,147 s each on 16 vCPUs (AMD EPYC).", "r²SCAN relaxation of the stack in our DFT code, 10 runs (371 atoms): 451 to 1,126 s each on 16 vCPUs (AMD EPYC, Intel Xeon)."]}